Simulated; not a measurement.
{"material": "monolayer α-In₂Se₃ (octahedral In down) on Ag(111)", "family": "contacts to monolayer semiconductors", "design": {"channel": "octa-down-In2Se3", "contact": "Ag", "face": null}, "system": "monolayer α-In₂Se₃ (octahedral In down) on Ag(111)", "channel": "α-In₂Se₃ (octahedral In down)", "contact": "Ag", "contact_structure": "fcc", "contact_face": "(111)", "method": "One unstrained sheet on a slab of the contact, relaxed in r²SCAN+rVV10 by our DFT code, with 0.1 eV of Gaussian smearing, from a structure that the learned potential PET-MAD had chosen and relaxed. The free sheet's HSE06 band edges, with spin–orbit shifts from r²SCAN in VASP, are placed by the electrostatic potential at the sheet's innermost atoms. The values are the cells' weighted mean.", "check_against_measurements": {"summary": "Against published spectra of 18 monolayers on clean conductors (such as those of Bruix et al.), hole barriers were 0.20 eV off (root mean square, and 0.64 at worst), and the change from one channel to another 0.13 eV off, while three monolayer transistors' electron barriers (Xing et al. and Liu et al.) were 0.16 to 0.63 eV under the calculated ones. The change from one contact to another is much less sure: in those spectra it was 0.23 eV off, no better than predicting no change (0.20), and in devices, mostly of thicker flakes that were calculated as one sheet, it was 0.34 eV off against 0.42, a gain that rests on one laboratory's series, with only 5 of 14 large calculated changes measured at half their size or more. One more measured contact gave no result, as its relaxation didn't settle. A later comparison, with one spectrum each of MoSSe, WSSe, PtTe₂, phosphorene, arsenene and PbI₂ (such as that of Sakano et al.), was worse: their hole barriers were 0.38 eV off (0.73 for phosphorene), and a change of channel 0.41 eV, against 0.73 for predicting none. Beyond those, only the dichalcogenides of Mo and W, PtSe₂, InSe and GaSe were compared. The other properties, the metallic compounds and most of the other contacts weren't.", "properties": {"electron barrier": {"bar": "missed, with an error of 0.23 eV in a change of contact in spectra, against 0.20 for predicting no change, though it met the bar in devices and, over all the spectra, for a change of channel", "least_change_taken_as_resolved": "0.45 eV"}, "hole barrier": {"bar": "missed, with an error of 0.23 eV in a change of contact in spectra, against 0.20 for predicting no change, though it met the bar in devices and, over all the spectra, for a change of channel", "least_change_taken_as_resolved": "0.45 eV"}}, "failed": {"a barrier's change between two contacts, against spectra": "an error in a change of 0.23 eV, against a bar of 0.40 and 0.20 for predicting no change, though it beat that against devices"}}, "limits": "This is an ideal, clean and static contact to an undoped sheet, unlike a metal that is evaporated straight onto one. The free sheet's edges are moved rigidly, which leaves out the contact's screening of the gap and the mixing of their states. Barriers read from transistors can be far lower. Only pure Fe, Co and Ni have spin, and no charge density wave is looked for, though a contact's free top layer can relax into one. The sheet can shift one thin slab's work function by up to about 0.3 eV.", "notes": ["its edges are moved with the potential at its middle, so once carriers enter a band that lies on one side, the barriers can be off by about 0.3 eV"], "caution": "Some of these results are doubtful; see the notes after them.", "definitions": "The electron barrier is the sheet's conduction edge less the Fermi level, and the hole barrier the Fermi level less its valence edge. The spacing is between the two facing planes of atoms. The work of separation parts the two without letting either relax.", "free_sheet": {"structure": "α", "lattice_A": [4.028, 4.028], "ionisation_energy_eV": 6.893, "electron_affinity_eV": 5.355}, "values": {"electron_barrier_eV": -0.519, "hole_barrier_eV": 2.057, "work_function_of_slab_underside_eV": 4.349, "vacuum_level_change_on_adding_sheet_eV": -0.476, "rigid_work_of_separation_J_per_m2": 0.911, "spacing_between_outer_planes_A": 2.469}, "cells": [{"contact_thickness": "4 planes", "contact_strains": [0.0254, 0.0254], "area_A2": 98.35, "weight": 0.5, "values": {"electron_barrier_eV": -0.517, "hole_barrier_eV": 2.055, "work_function_of_slab_underside_eV": 4.343, "vacuum_level_change_on_adding_sheet_eV": -0.471, "rigid_work_of_separation_J_per_m2": 0.923, "spacing_between_outer_planes_A": 2.469}, "largest_force_eV_per_A": 0.011, "structure_from_learned_potential": {"cell_A": [[-2.014, 10.465, 0.0], [-8.056, -6.976, 0.0], [0.0, 0.0, 30.327]], "symbols": ["Se", "In", "Se", "In", "Se", "Se", "In", "Se", "In", "Se", "Se", "In", "Se", "In", "Se", "Se", "In", "Se", "In", "Se", "Se", "In", "Se", "In", "Se", "Se", "In", "Se", "In", "Se", "Se", "In", "Se", "In", "Se", "Ag", "Ag", "Ag", "Ag", "Ag", "Ag", "Ag", "Ag", "Ag", "Ag", "Ag", "Ag", "Ag", "Ag", "Ag", "Ag", "Ag", "Ag", "Ag", "Ag", "Ag", "Ag", "Ag", "Ag", "Ag", "Ag", "Ag", "Ag", "Ag", "Ag", "Ag", "Ag", "Ag", "Ag", "Ag", "Ag", "Ag", "Ag", "Ag", "Ag", "Ag", "Ag", "Ag", "Ag", "Ag", "Ag", "Ag", "Ag", "Ag", "Ag", "Ag", "Ag"], "positions_A": [[-12.132, 1.771, 23.321], [-12.136, 4.095, 22.09], [-12.131, 4.088, 19.534], [-10.115, 2.929, 17.905], [-12.139, 1.754, 16.531], [-14.143, 5.251, 23.328], [-14.152, 7.579, 22.113], [-14.144, 7.569, 19.564], [-12.135, 6.399, 17.924], [-14.145, 5.252, 16.471], [-10.116, 5.253, 23.31], [-10.119, 7.579, 22.09], [-10.119, 7.581, 19.535], [-8.124, 6.432, 17.903], [-10.121, 5.254, 16.441], [-12.129, 8.741, 23.321], [-12.132, 11.07, 22.107], [-12.126, 11.084, 19.559], [-10.114, 9.924, 17.932], [-12.149, 8.75, 16.573], [-6.101, 5.253, 23.318], [-6.094, 7.584, 22.108], [-6.114, 7.585, 19.556], [-4.088, 6.422, 17.984], [-6.082, 5.26, 16.535], [-8.111, 8.741, 23.326], [-8.107, 11.069, 22.109], [-8.107, 11.073, 19.548], [-6.109, 9.9, 17.936], [-8.111, 8.748, 16.45], [-10.118, 12.241, 23.321], [-10.123, 14.557, 22.076], [-10.123, 14.563, 19.521], [-8.089, 13.389, 17.931], [-10.117, 12.238, 16.467], [-0.005, 0.002, 13.941], [-1.239, 2.691, 13.942], [-2.945, 0.264, 13.951], [-4.643, -2.157, 13.946], [-6.351, -4.563, 13.945], [-2.481, 5.369, 13.939], [-4.179, 2.963, 13.937], [-5.887, 0.537, 13.946], [-7.6, -1.874, 13.944], [-3.718, 8.044, 13.933], [-5.419, 5.631, 13.936], [-7.129, 3.22, 13.951], [-8.846, 0.802, 13.938], [-8.675, 2.504, 11.646], [-7.901, -5.277, 11.646], [-1.549, -0.716, 11.646], [-5.267, 7.334, 11.646], [-6.971, 4.919, 11.646], [-1.084, 4.383, 11.646], [-2.788, 1.968, 11.646], [-4.493, -0.447, 11.646], [-6.197, -2.862, 11.646], [-2.324, 7.066, 11.646], [-4.028, 4.651, 11.646], [-5.732, 2.236, 11.646], [-7.436, -0.179, 11.646], [-7.281, 1.52, 9.323], [-8.52, 4.204, 9.323], [-2.169, 8.765, 9.323], [-3.873, 6.35, 9.323], [-5.577, 3.935, 9.323], [-7.746, -3.578, 9.323], [-1.394, 0.984, 9.323], [-3.098, -1.431, 9.323], [-4.802, -3.846, 9.323], [-8.985, -0.894, 9.323], [-2.634, 3.667, 9.323], [-4.338, 1.252, 9.323], [-6.042, -1.163, 9.323], [-5.887, 0.537, 7.0], [-7.126, 3.22, 7.0], [-8.83, 0.805, 7.0], [-2.479, 5.366, 7.0], [-4.183, 2.952, 7.0], [-6.352, -4.562, 7.0], [0.0, 0.0, 7.0], [-3.718, 8.05, 7.0], [-5.422, 5.635, 7.0], [-7.591, -1.878, 7.0], [-1.239, 2.683, 7.0], [-2.943, 0.268, 7.0], [-4.648, -2.147, 7.0]]}, "structure_after_dft": {"cell_A": [[-2.014, 10.465, 0.0], [-8.056, -6.976, 0.0], [0.0, 0.0, 30.327]], "symbols": ["Se", "In", "Se", "In", "Se", "Se", "In", "Se", "In", "Se", "Se", "In", "Se", "In", "Se", "Se", "In", "Se", "In", "Se", "Se", "In", "Se", "In", "Se", "Se", "In", "Se", "In", "Se", "Se", "In", "Se", "In", "Se", "Ag", "Ag", "Ag", "Ag", "Ag", "Ag", "Ag", "Ag", "Ag", "Ag", "Ag", "Ag", "Ag", "Ag", "Ag", "Ag", "Ag", "Ag", "Ag", "Ag", "Ag", "Ag", "Ag", "Ag", "Ag", "Ag", "Ag", "Ag", "Ag", "Ag", "Ag", "Ag", "Ag", "Ag", "Ag", "Ag", "Ag", "Ag", "Ag", "Ag", "Ag", "Ag", "Ag", "Ag", "Ag", "Ag", "Ag", "Ag", "Ag", "Ag", "Ag", "Ag"], "positions_A": [[-12.128, 1.774, 23.263], [-12.138, 4.091, 22.015], [-12.117, 4.098, 19.465], [-10.105, 2.928, 17.834], [-12.137, 1.756, 16.469], [-14.137, 5.256, 23.268], [-14.149, 7.582, 22.049], [-14.135, 7.569, 19.506], [-12.129, 6.403, 17.842], [-14.143, 5.244, 16.397], [-10.115, 5.256, 23.224], [-10.12, 7.586, 22.009], [-10.11, 7.573, 19.46], [-8.11, 6.435, 17.824], [-10.109, 5.252, 16.342], [-12.127, 8.742, 23.262], [-12.13, 11.069, 22.043], [-12.117, 11.084, 19.5], [-10.105, 9.92, 17.872], [-12.142, 8.759, 16.502], [-6.101, 5.255, 23.256], [-6.09, 7.589, 22.046], [-6.107, 7.584, 19.499], [-4.077, 6.424, 17.929], [-6.067, 5.256, 16.471], [-8.114, 8.739, 23.263], [-8.102, 11.071, 22.048], [-8.103, 11.071, 19.492], [-6.099, 9.903, 17.89], [-8.097, 8.753, 16.371], [-10.12, 12.247, 23.256], [-10.115, 14.558, 21.998], [-10.122, 14.565, 19.449], [-8.079, 13.389, 17.879], [-10.102, 12.24, 16.396], [-0.002, -0.006, 13.957], [-1.256, 2.691, 13.952], [-2.946, 0.264, 13.972], [-4.641, -2.15, 13.963], [-6.35, -4.56, 13.957], [-2.481, 5.368, 13.92], [-4.188, 2.967, 13.946], [-5.886, 0.538, 13.969], [-7.604, -1.879, 13.961], [-3.719, 8.047, 13.932], [-5.42, 5.639, 13.93], [-7.126, 3.223, 13.97], [-8.841, 0.794, 13.948], [-8.675, 2.504, 11.674], [-7.901, -5.277, 11.674], [-1.549, -0.716, 11.674], [-5.267, 7.334, 11.674], [-6.971, 4.919, 11.674], [-1.084, 4.383, 11.674], [-2.788, 1.968, 11.674], [-4.493, -0.447, 11.674], [-6.197, -2.862, 11.674], [-2.324, 7.066, 11.674], [-4.028, 4.651, 11.674], [-5.732, 2.236, 11.674], [-7.436, -0.179, 11.674], [-7.281, 1.52, 9.375], [-8.52, 4.204, 9.375], [-2.169, 8.765, 9.375], [-3.873, 6.35, 9.375], [-5.577, 3.935, 9.375], [-7.746, -3.578, 9.375], [-1.394, 0.984, 9.375], [-3.098, -1.431, 9.375], [-4.802, -3.846, 9.375], [-8.985, -0.894, 9.375], [-2.634, 3.667, 9.375], [-4.338, 1.252, 9.375], [-6.042, -1.163, 9.375], [-5.887, 0.537, 7.084], [-7.126, 3.22, 7.084], [-8.83, 0.805, 7.084], [-2.479, 5.366, 7.084], [-4.183, 2.952, 7.084], [-6.352, -4.562, 7.084], [0.0, 0.0, 7.084], [-3.718, 8.05, 7.084], [-5.422, 5.635, 7.084], [-7.591, -1.878, 7.084], [-1.239, 2.683, 7.084], [-2.943, 0.268, 7.084], [-4.648, -2.147, 7.084]]}}, {"contact_thickness": "5 planes", "contact_strains": [0.0254, 0.0254], "area_A2": 98.35, "weight": 0.5, "values": {"electron_barrier_eV": -0.521, "hole_barrier_eV": 2.059, "work_function_of_slab_underside_eV": 4.354, "vacuum_level_change_on_adding_sheet_eV": -0.481, "rigid_work_of_separation_J_per_m2": 0.898, "spacing_between_outer_planes_A": 2.469}, "largest_force_eV_per_A": 0.036, "structure_from_learned_potential": {"cell_A": [[-2.014, 10.465, 0.0], [-8.056, -6.976, 0.0], [0.0, 0.0, 32.67]], "symbols": ["Se", "In", "Se", "In", "Se", "Se", "In", "Se", "In", "Se", "Se", "In", "Se", "In", "Se", "Se", "In", "Se", "In", "Se", "Se", "In", "Se", "In", "Se", "Se", "In", "Se", "In", "Se", "Se", "In", "Se", "In", "Se", "Ag", "Ag", "Ag", "Ag", "Ag", "Ag", "Ag", "Ag", "Ag", "Ag", "Ag", "Ag", "Ag", "Ag", "Ag", "Ag", "Ag", "Ag", "Ag", "Ag", "Ag", "Ag", "Ag", "Ag", "Ag", "Ag", "Ag", "Ag", "Ag", "Ag", "Ag", "Ag", "Ag", "Ag", "Ag", "Ag", "Ag", "Ag", "Ag", "Ag", "Ag", "Ag", "Ag", "Ag", "Ag", "Ag", "Ag", "Ag", "Ag", "Ag", "Ag", "Ag", "Ag", "Ag", "Ag", "Ag", "Ag", "Ag", "Ag", "Ag", "Ag", "Ag", "Ag", "Ag", "Ag"], "positions_A": [[-12.132, 1.771, 25.663], [-12.136, 4.095, 24.433], [-12.13, 4.089, 21.877], [-10.115, 2.929, 20.248], [-12.139, 1.755, 18.874], [-14.143, 5.251, 25.67], [-14.152, 7.579, 24.455], [-14.144, 7.569, 21.907], [-12.135, 6.4, 20.267], [-14.145, 5.252, 18.815], [-10.117, 5.253, 25.653], [-10.119, 7.579, 24.432], [-10.119, 7.581, 21.878], [-8.123, 6.432, 20.246], [-10.121, 5.254, 18.785], [-12.129, 8.741, 25.663], [-12.132, 11.07, 24.45], [-12.126, 11.084, 21.902], [-10.115, 9.924, 20.275], [-12.149, 8.75, 18.915], [-6.101, 5.253, 25.661], [-6.094, 7.584, 24.451], [-6.114, 7.585, 21.899], [-4.088, 6.422, 20.326], [-6.082, 5.26, 18.878], [-8.11, 8.741, 25.668], [-8.107, 11.069, 24.451], [-8.107, 11.073, 21.891], [-6.109, 9.9, 20.279], [-8.111, 8.748, 18.794], [-10.118, 12.241, 25.663], [-10.123, 14.557, 24.419], [-10.123, 14.563, 21.864], [-8.089, 13.389, 20.274], [-10.118, 12.238, 18.811], [-0.005, 0.002, 16.284], [-1.239, 2.691, 16.285], [-2.945, 0.264, 16.294], [-4.644, -2.157, 16.29], [-6.351, -4.563, 16.288], [-2.482, 5.369, 16.281], [-4.179, 2.963, 16.281], [-5.887, 0.537, 16.289], [-7.6, -1.874, 16.287], [-3.718, 8.044, 16.276], [-5.419, 5.631, 16.279], [-7.129, 3.22, 16.294], [-8.846, 0.802, 16.282], [-8.675, 2.504, 13.986], [-7.901, -5.277, 13.986], [-1.549, -0.716, 13.986], [-5.267, 7.334, 13.986], [-6.971, 4.919, 13.986], [-1.084, 4.383, 13.986], [-2.788, 1.968, 13.986], [-4.493, -0.447, 13.986], [-6.197, -2.862, 13.986], [-2.324, 7.066, 13.986], [-4.028, 4.651, 13.986], [-5.732, 2.236, 13.986], [-7.436, -0.179, 13.986], [-7.281, 1.52, 11.657], [-8.52, 4.204, 11.657], [-2.169, 8.765, 11.657], [-3.873, 6.35, 11.657], [-5.577, 3.935, 11.657], [-7.746, -3.578, 11.657], [-1.394, 0.984, 11.657], [-3.098, -1.431, 11.657], [-4.802, -3.846, 11.657], [-8.985, -0.894, 11.657], [-2.634, 3.667, 11.657], [-4.338, 1.252, 11.657], [-6.042, -1.163, 11.657], [-5.887, 0.537, 9.325], [-7.126, 3.22, 9.325], [-8.83, 0.805, 9.325], [-2.479, 5.366, 9.325], [-4.183, 2.952, 9.325], [-6.352, -4.562, 9.325], [0.0, 0.0, 9.325], [-3.718, 8.05, 9.325], [-5.422, 5.635, 9.325], [-7.591, -1.878, 9.325], [-1.239, 2.683, 9.325], [-2.943, 0.268, 9.325], [-4.648, -2.147, 9.325], [-4.493, -0.447, 7.0], [-5.732, 2.236, 7.0], [-7.436, -0.179, 7.0], [-1.084, 4.383, 7.0], [-2.788, 1.968, 7.0], [-6.971, 4.919, 7.0], [-8.675, 2.504, 7.0], [-2.324, 7.066, 7.0], [-4.028, 4.651, 7.0], [-6.197, -2.862, 7.0], [-7.901, -5.277, 7.0], [-1.549, -0.716, 7.0], [-5.267, 7.334, 7.0]]}, "structure_after_dft": {"cell_A": [[-2.014, 10.465, 0.0], [-8.056, -6.976, 0.0], [0.0, 0.0, 32.67]], "symbols": ["Se", "In", "Se", "In", "Se", "Se", "In", "Se", "In", "Se", "Se", "In", "Se", "In", "Se", "Se", "In", "Se", "In", "Se", "Se", "In", "Se", "In", "Se", "Se", "In", "Se", "In", "Se", "Se", "In", "Se", "In", "Se", "Ag", "Ag", "Ag", "Ag", "Ag", "Ag", "Ag", "Ag", "Ag", "Ag", "Ag", "Ag", "Ag", "Ag", "Ag", "Ag", "Ag", "Ag", "Ag", "Ag", "Ag", "Ag", "Ag", "Ag", "Ag", "Ag", "Ag", "Ag", "Ag", "Ag", "Ag", "Ag", "Ag", "Ag", "Ag", "Ag", "Ag", "Ag", "Ag", "Ag", "Ag", "Ag", "Ag", "Ag", "Ag", "Ag", "Ag", "Ag", "Ag", "Ag", "Ag", "Ag", "Ag", "Ag", "Ag", "Ag", "Ag", "Ag", "Ag", "Ag", "Ag", "Ag", "Ag", "Ag", "Ag"], "positions_A": [[-12.13, 1.775, 25.579], [-12.135, 4.094, 24.336], [-12.121, 4.096, 21.789], [-10.109, 2.928, 20.156], [-12.14, 1.759, 18.787], [-14.139, 5.254, 25.585], [-14.148, 7.581, 24.368], [-14.138, 7.571, 21.828], [-12.134, 6.404, 20.17], [-14.147, 5.247, 18.72], [-10.114, 5.256, 25.55], [-10.117, 7.584, 24.329], [-10.113, 7.576, 21.783], [-8.115, 6.437, 20.146], [-10.118, 5.255, 18.671], [-12.125, 8.742, 25.577], [-12.131, 11.07, 24.361], [-12.12, 11.085, 21.821], [-10.109, 9.922, 20.191], [-12.145, 8.756, 18.822], [-6.101, 5.254, 25.574], [-6.09, 7.586, 24.363], [-6.111, 7.583, 21.819], [-4.079, 6.426, 20.245], [-6.072, 5.259, 18.791], [-8.112, 8.74, 25.58], [-8.103, 11.07, 24.365], [-8.106, 11.072, 21.813], [-6.102, 9.903, 20.21], [-8.101, 8.754, 18.69], [-10.121, 12.246, 25.574], [-10.118, 14.558, 24.318], [-10.124, 14.566, 21.771], [-8.083, 13.392, 20.2], [-10.105, 12.242, 18.717], [-0.001, 0.003, 16.28], [-1.243, 2.698, 16.275], [-2.939, 0.269, 16.292], [-4.634, -2.15, 16.287], [-6.344, -4.558, 16.278], [-2.478, 5.365, 16.24], [-4.182, 2.966, 16.272], [-5.89, 0.543, 16.29], [-7.597, -1.879, 16.284], [-3.71, 8.042, 16.252], [-5.419, 5.636, 16.251], [-7.13, 3.224, 16.289], [-8.844, 0.796, 16.271], [-8.675, 2.504, 13.991], [-7.901, -5.277, 13.991], [-1.549, -0.716, 13.991], [-5.267, 7.334, 13.991], [-6.971, 4.919, 13.991], [-1.084, 4.383, 13.991], [-2.788, 1.968, 13.991], [-4.493, -0.447, 13.991], [-6.197, -2.862, 13.991], [-2.324, 7.066, 13.991], [-4.028, 4.651, 13.991], [-5.732, 2.236, 13.991], [-7.436, -0.179, 13.991], [-7.281, 1.52, 11.702], [-8.52, 4.204, 11.702], [-2.169, 8.765, 11.702], [-3.873, 6.35, 11.702], [-5.577, 3.935, 11.702], [-7.746, -3.578, 11.702], [-1.394, 0.984, 11.702], [-3.098, -1.431, 11.702], [-4.802, -3.846, 11.702], [-8.985, -0.894, 11.702], [-2.634, 3.667, 11.702], [-4.338, 1.252, 11.702], [-6.042, -1.163, 11.702], [-5.887, 0.537, 9.409], [-7.126, 3.22, 9.409], [-8.83, 0.805, 9.409], [-2.479, 5.366, 9.409], [-4.183, 2.952, 9.409], [-6.352, -4.562, 9.409], [0.0, 0.0, 9.409], [-3.718, 8.05, 9.409], [-5.422, 5.635, 9.409], [-7.591, -1.878, 9.409], [-1.239, 2.683, 9.409], [-2.943, 0.268, 9.409], [-4.648, -2.147, 9.409], [-4.493, -0.447, 7.116], [-5.732, 2.236, 7.116], [-7.436, -0.179, 7.116], [-1.084, 4.383, 7.116], [-2.788, 1.968, 7.116], [-6.971, 4.919, 7.116], [-8.675, 2.504, 7.116], [-2.324, 7.066, 7.116], [-4.028, 4.651, 7.116], [-6.197, -2.862, 7.116], [-7.901, -5.277, 7.116], [-1.549, -0.716, 7.116], [-5.267, 7.334, 7.116]]}}], "notes_on_the_results": {"known_limit": "For monolayer α-In₂Se₃ (octahedral In down) on Ag(111), the barriers depend on where in the sheet its HSE06 edges are lined up. If r²SCAN+rVV10's potential is read at the face that is away from the contact, in place of the innermost atoms, the electron barrier is about 0.36 eV higher, and the hole barrier as much lower, which is 23% of the sheet's gap. Which reading is the better is untested here, so that is an uncertainty, and not a correction. Both come from the same runs of our DFT code, and differ because the contact doesn't shift the potential evenly through the sheet.", "notes": ["the sheet is polar, so its ionisation energy and affinity are those of the side that faces the contact; on the free sheet's far side the vacuum level differs from that side's by −1.36 eV, in r²SCAN", "in the slab's own method the sheet's conduction edge lies at −0.65 eV from the Fermi level, so with 0.1 eV of smearing electrons enter that band and hold the Fermi level there; the electron barrier uses HSE06's edge with its spin–orbit shift, which lies at +0.13 eV from that one", "some of the sheet's atoms lie about a bond's length from the contact's, so mixed states may lie in its gap"]}, "run_times": ["starting structure from the learned potential PET-MAD, 2 runs (87 to 100 atoms): 24 to 37 s each on 16 vCPUs (AMD EPYC, Intel Xeon).", "r²SCAN+rVV10 relaxation in our DFT code (87 atoms): 633 s on 16 vCPUs (AMD EPYC).", "r²SCAN+rVV10 single point in our DFT code, 2 runs (87 to 100 atoms): 155 to 240 s each on 60 vCPUs (AMD EPYC).", "r²SCAN+rVV10 single points on the whole and its two parts in our DFT code (87 atoms): 306 s on 16 vCPUs (AMD EPYC).", "r²SCAN+rVV10 relaxation in our DFT code (100 atoms): 453 s on 60 vCPUs (AMD EPYC).", "r²SCAN+rVV10 single points on the whole and its two parts in our DFT code (100 atoms): 212 s on 60 vCPUs (AMD EPYC)."]}